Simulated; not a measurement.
{"series": "Responses to fields and strains: HfO2 with 2n La on cation sites and n anion vacancies, in a cell of 32 formula units, as a (111) film at 0% strain", "what_changes": "the number n", "about": "These values are gathered from the members' own records, and the series may have further members that aren't given here. A pair of members is compared in the methods that have both. The methods disagree on it if two put it in opposite orders, each by more than any stated margin, and it's otherwise too close to tell if one is within that margin. Signs are counted likewise. A percentage is null where the mean size is within the margin. Agreement between methods doesn't show that they're right.", "quantities": [{"quantity": "the polar phase's static permittivity normal to the film", "methods_and_checks": ["DFT, for one domain at 0 K, from structures that the learned potential PET-MAD proposed. Each functional has its own relaxations. Against measurements, the static permittivity of stress-free cells in r²SCAN+rVV10 had errors of −31 to +145% (8 values) in HfO2 and its alloys and −11 to +27% (6 values) in ZrO2 and its alloys."], "members": [{"member": "n = 0 (Hf32O64)", "r²SCAN+rVV10": 21.0, "r²SCAN": 21.7, "PBEsol": 22.3, "LDA": 21.2}, {"member": "n = 1 (Hf30La2O63)", "r²SCAN+rVV10": 22.2, "r²SCAN": 23.0, "PBEsol": 23.5, "LDA": 22.2}, {"member": "n = 2 (Hf28La4O62)", "note": "In LDA the polar cell lies 25% of the way from the pure phase to the antipolar phase, so its piezoelectric constants can be far from an undistorted one's.", "r²SCAN+rVV10": 23.2, "r²SCAN": 23.8, "PBEsol": 24.1, "LDA": 22.8}], "agreement": {"margin": 0.2, "all methods": {"on_each_member's_sign": {"agree": 3, "disagree": 0}, "on_each_pair's_order": {"agree": 3, "disagree": 0}}, "r²SCAN against r²SCAN+rVV10": {"on_each_member's_sign": {"agree": 3, "disagree": 0}, "on_each_pair's_order": {"agree": 3, "disagree": 0}, "mean_difference": 0.7, "mean_absolute_difference_as_percent_of_the_mean_size": 3.2, "mean_absolute_difference_in_changes_between_members_as_percent_of_their_mean_size": 9.1}, "PBEsol against r²SCAN+rVV10": {"on_each_member's_sign": {"agree": 3, "disagree": 0}, "on_each_pair's_order": {"agree": 3, "disagree": 0}, "mean_difference": 1.17, "mean_absolute_difference_as_percent_of_the_mean_size": 5.3, "mean_absolute_difference_in_changes_between_members_as_percent_of_their_mean_size": 18.2}, "LDA against r²SCAN+rVV10": {"on_each_member's_sign": {"agree": 3, "disagree": 0}, "on_each_pair's_order": {"agree": 3, "disagree": 0}, "mean_difference": -0.0667, "mean_absolute_difference_as_percent_of_the_mean_size": 0.9, "mean_absolute_difference_in_changes_between_members_as_percent_of_their_mean_size": 27.3}}}, {"quantity": "the polar phase's e33, in C/m²", "methods_and_checks": ["DFT, for one domain at 0 K, from structures that the learned potential PET-MAD proposed. Each functional has its own relaxations. Signs are for an axis along the polarisation, as counted from the fluorite structure. This quantity wasn't checked against measurements in HfO2 or ZrO2."], "members": [{"member": "n = 0 (Hf32O64)", "r²SCAN+rVV10": -1.4, "r²SCAN": -1.28, "PBEsol": -1.34, "LDA": -1.47}, {"member": "n = 1 (Hf30La2O63)", "r²SCAN+rVV10": -1.41, "r²SCAN": -1.3, "PBEsol": -1.35, "LDA": -1.49}, {"member": "n = 2 (Hf28La4O62)", "note": "In LDA the polar cell lies 25% of the way from the pure phase to the antipolar phase, so its piezoelectric constants can be far from an undistorted one's.", "PBEsol": -0.27, "LDA": -0.22}]}, {"quantity": "the polar phase's d33 with its plane clamped, in pm/V", "methods_and_checks": ["DFT, for one domain at 0 K, from structures that the learned potential PET-MAD proposed. Each functional has its own relaxations. Signs are for an axis along the polarisation, as counted from the fluorite structure. This quantity wasn't checked against measurements in HfO2 or ZrO2."], "members": [{"member": "n = 0 (Hf32O64)", "r²SCAN+rVV10": -1.78, "r²SCAN": -1.98, "PBEsol": -1.74, "LDA": -1.45}, {"member": "n = 1 (Hf30La2O63)", "r²SCAN+rVV10": -3.09, "r²SCAN": -3.51, "PBEsol": -2.9, "LDA": -2.37}, {"member": "n = 2 (Hf28La4O62)", "note": "In LDA the polar cell lies 25% of the way from the pure phase to the antipolar phase, so its piezoelectric constants can be far from an undistorted one's.", "r²SCAN": -0.87, "PBEsol": -0.89, "LDA": -0.72}]}, {"quantity": "the tetragonal phase's static permittivity normal to the film, with its fourfold axis at about 55° to the film's normal", "methods_and_checks": ["DFT, for one domain at 0 K, from structures that the learned potential PET-MAD proposed. Each functional has its own relaxations. Against measurements, the static permittivity of stress-free cells in r²SCAN+rVV10 had errors of −31 to +145% (8 values) in HfO2 and its alloys and −11 to +27% (6 values) in ZrO2 and its alloys."], "members": [{"member": "n = 0 (Hf32O64)", "r²SCAN+rVV10": 99.1, "r²SCAN": 168.5, "PBEsol": 103.1, "LDA": 62.5}, {"member": "n = 1 (Hf30La2O63)", "note": "In every method the tetragonal cell has distorted with the cell's own period, and only 30 to 38% of the Hf and Zr that could have eight bonds keep them. That can halve its permittivity.", "r²SCAN+rVV10": 33.1, "r²SCAN": 33.9, "PBEsol": 36.5, "LDA": 34.1}, {"member": "n = 2 (Hf28La4O62)", "note": "In r²SCAN+rVV10 it's nearer to the cubic phase than to the tetragonal one. In every method the tetragonal cell has distorted with the cell's own period, and only 33 to 52% of the Hf and Zr that could have eight bonds keep them. That can halve its permittivity.", "r²SCAN+rVV10": 26.7, "r²SCAN": 28.2, "PBEsol": 28.2, "LDA": 27.7}], "agreement": {"margin": 0.6, "all methods": {"on_each_member's_sign": {"agree": 3, "disagree": 0}, "on_each_pair's_order": {"agree": 3, "disagree": 0}}, "r²SCAN against r²SCAN+rVV10": {"on_each_member's_sign": {"agree": 3, "disagree": 0}, "on_each_pair's_order": {"agree": 3, "disagree": 0}, "mean_difference": 23.9, "mean_absolute_difference_as_percent_of_the_mean_size": 45.1, "mean_absolute_difference_in_changes_between_members_as_percent_of_their_mean_size": 94.8}, "PBEsol against r²SCAN+rVV10": {"on_each_member's_sign": {"agree": 3, "disagree": 0}, "on_each_pair's_order": {"agree": 3, "disagree": 0}, "mean_difference": 2.97, "mean_absolute_difference_as_percent_of_the_mean_size": 5.6, "mean_absolute_difference_in_changes_between_members_as_percent_of_their_mean_size": 3.5}, "LDA against r²SCAN+rVV10": {"on_each_member's_sign": {"agree": 3, "disagree": 0}, "on_each_pair's_order": {"agree": 3, "disagree": 0}, "mean_difference": -11.5, "mean_absolute_difference_as_percent_of_the_mean_size": 24.3, "mean_absolute_difference_in_changes_between_members_as_percent_of_their_mean_size": 51.9}}}]}